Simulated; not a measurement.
{"formula": "CrSi2", "space_group": "Fddd", "property": "band gap", "method": {"name": "HSE06, without phonons or spin–orbit coupling, but for the values that name the coupling", "program": "dft", "known_error": "In our tests on eight compounds of Cr, Fe, Co or Ni without moments, HSE06's gap was always wider than the measured one, by 0.5 to 2.3 eV, about as much as it lay above plain r²SCAN's."}, "notes": ["HSE06's band edges were sought on its k-mesh, at points where the ground state's bands lie at or near their edges, and where its own levels pointed to a narrower gap. So a place that symmetry doesn't fix is usually taken from those bands, and is only rough.", "Coordinates of k are in the reciprocal axes of the conventional cell.", "The remaining notes are on the crystal's structure and ground state.", "r²SCAN puts the magnetic metals Cr, Fe and Co too low in energy beside many of their compounds, so one that has been made can seem unstable, most of all where that element is among its competing phases."], "caution": "The crystal's structure or ground state is in some doubt; see the notes after the results.", "structure": {"origin_choice": 2, "cell": {"a": 4.349, "b": 7.585, "c": 8.412}, "sites": [["Cr", "8a", 0.125, 0.125, 0.125], ["Si", "16f", 0.125, 0.4575, 0.125]], "relaxed_in": "r²SCAN", "starting_structure": "a calculated one from the Alexandria database"}, "values": {"band_gap_eV": 0.71, "gap_type": "indirect", "valence_top_at": "near k = (0.49, 0.67, 0.05)", "conduction_bottom_at": "near k = (0.56, 0.01, 0)", "least_direct_gap_eV": 1.07, "least_direct_gap_at": "near k = (0.54, 0.39, 0)", "band_gap_with_spin_orbit_eV": 0.71}, "measured": ["Measured on CrSi2 (C40 hexagonal, P6222): band gap 0.35 eV (indirect).", "Measured on CrSi2 (C40, P6222): band gap 0.35 eV (thermal gap, resistivity and Hall effect).", "Measured on CrSi2 (P6222): smallest direct gap 0.67 eV (optical absorption)."], "ground_state": {"method": "r²SCAN", "program": "dft", "energy_above_hull_meV_per_atom": 63, "band_gap_eV": 0.12, "magnetic_order": "none"}, "notes_on_the_results": {"notes": ["Spin–orbit coupling doesn't change the gap in r²SCAN on this structure, and so is taken not to change HSE06's.", "The remaining notes are on the crystal's structure and ground state.", "The crystal lies 63 meV per atom above another structure of this formula, one from the Materials Project in space group I4/mmm.", "Another structure of this formula, a measured one (COD 1532201) in space group P6_422, lies 42 meV per atom below the crystal."]}, "run_times": {"this_property": ["HSE06 single point with band energies (6 atoms, 6×6×6 k-mesh, bands at 4 k-points): 14 s on 16 vCPUs (AMD EPYC).", "r²SCAN+SOC single point with band energies (6 atoms, 6×6×6 k-mesh, with a search for the band edges over many further k-points): 6 s on 16 vCPUs (AMD EPYC).", "Together these used 5.3 vCPU-minutes.", "Of these, the runs added for a study of the band edges with spin–orbit coupling (methods run: r²SCAN+SOC) used 96 vCPU-seconds.", "A calculation may also rest on runs that weren't added for it."]}}